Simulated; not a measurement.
{"formula": "Ba3Cd2As4", "space_group": "C2/m", "property": "optical response and colour of a metal", "method": {"name": "r²SCAN+rVV10", "program": "dft", "known_error": "In our tests on 21 metals, its reflectance near 633 nm missed the measured one by 4 percentage points in the median, but by 19 to 28 in copper, TiN and AuAl₂, and in an earlier test by 38 in VN."}, "notes": ["The spectrum is that of independent particles, without local fields or spin–orbit coupling. The free electrons' damping isn't calculated, but taken as 0.1 eV. The transitions between bands are smeared by 0.1 eV, and their lifetimes, which would smooth peaks and dips, are left out.", "A reflectance is a flat surface's at normal incidence, and the colour is that of its mirror reflection in daylight. They and ε are means over polarisations. The film is free-standing and has that mean ε, and the sunlight is AM1.5G. The sphere is far smaller than the wavelength, and a value for a range is a mean over photon energy."], "caution": "Some of these results are doubtful; see the notes after them.", "values": {"unscreened_plasma_energy_of_free_electrons_eV": null, "polarisation_of_plasmon_and_onset": "none, as they are those of the mean ε", "lowest_plasmon_eV": null, "interband_onset_eV": null, "reflectance_percent": {"450 nm": 40, "550 nm": 40, "633 nm": 37, "650 nm": 36}, "permittivity_at_633_nm": {"ε1": 16, "ε2": 4.3}, "interband_ε2": {"0.5 eV": 0.91, "0.75 eV": 0.77, "1 eV": 1.4, "1.25 eV": 1.5, "1.5 eV": 1.6, "2 eV": 4.9, "3 eV": 12, "5 eV": 7.7}, "colour_CIELAB": {"L*": 69, "a*": -3, "b*": 0, "C*": 3}, "sunlight_absorbed_by_an_opaque_piece_percent": 66, "daylight_through_a_10_nm_film_percent": 36, "width_of_hyperbolic_range_eV": 0.02, "absorption_of_a_small_sphere_in_water_um2_per_um3": {"400 to 700 nm": 7.3, "700 to 1350 nm": 0.97}, "mean_interband_ε2_from_800_to_2500_nm": 1.2}, "structure": {"cell": {"a": 17.075, "b": 4.6, "c": 7.29, "beta": 112.24}, "sites": [["Ba", "2a", 0, 0, 0], ["Ba", "4i", 0.1425, 0, 0.5782], ["Cd", "4i", 0.3313, 0, 0.0292], ["As", "4i", 0.2073, 0, 0.1907], ["As", "4i", 0.4946, 0, 0.3256]], "relaxed_in": "r²SCAN+rVV10", "starting_structure": "a measured one from the Crystallography Open Database"}, "ground_state": {"method": "r²SCAN+rVV10", "program": "dft", "energy_above_hull_meV_per_atom": 0, "magnetic_order": "none"}, "notes_on_the_results": {"notes": ["In this method it is a semimetal, whose few free carriers depend on how the Fermi level is smeared. Their plasma energy comes out about 0.8 eV (1.1 along c, 0.9 along b and 0.2 perpendicular to the bc plane), which is too rough to count as a value, and the plasmon gets none either.", "Up to 8 eV, the mean ε₂ of the transitions between bands has a local peak of 14 at 3.6 eV. It is already over 1 at 0.3 eV, the lowest energy that is looked at, so no onset is given. But it falls under 1 higher up. Counting only energies below 5 eV, it stays there longest from 0.36 eV, and that stretch ends at 0.84 eV.", "At 633 nm, depending on the polarisation, the reflectance runs from 34 to 40%, a contrast of 5 points by the unrounded values.", "The absorption of a small sphere of it in water has no strong, clear peak between 0.5 and 5 eV, but rises to 63 μm² per μm³ by 5 eV. The sphere's plasmon needs ε₁ near −3.5 and a small ε₂.", "From 4.01 eV to 4.81 eV, ε₁ is negative for one polarisation and positive for another, and that is the widest of several such stretches. But to count as hyperbolic it has to be larger in size than ε₂ in both, and no such range is 0.05 eV wide. Within that stretch it comes nearest at 4.24 eV, where ε is −1.0 + 9.8i along b and 1.2 + 12i at 22° from a.", "The remaining notes are on the crystal's structure and ground state.", "The ground state's bands, in r²SCAN+rVV10, touch or overlap only slightly, and that functional can close a real gap."]}, "run_times": {"this_property": ["r²SCAN+rVV10 single point with independent-particle optics (9 atoms, 135 k-points, 87 empty bands): 79 min on 4 vCPUs (AMD EPYC)."]}}